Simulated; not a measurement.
{"formula": "Sr3TiO5", "space_group": "I4/mcm", "property": "point defect", "of": {"defect": "Ti vacancy"}, "method": {"name": "r²SCAN supercell at one k-point, searched from several starting structures in PBEsol, corrected for its size, and set against HSE06's band edges", "program": "VASP 6.6.1, with our DFT code for the band edges and the permittivity, and pydefect 0.10.1 for the correction"}, "notes": ["Charges from +2 to −4 were calculated, in a supercell of 72 atoms whose images lie 9.8 Å apart. There, at one mean-value k-point, away from Γ, VASP relaxed 35 defect structures with PBEsol, and then, with r²SCAN, the best at each charge that the defect held. A relaxation stops, often at its first step in the second functional, once it is predicted to gain under 4 meV more in the first or 8 meV in the second, and that gain is counted. One that runs out of steps may have up to 50 meV left. The size correction (after Kumagai and Oba) uses a static permittivity taken as 20 to over 200 by axis. In our DFT code's perturbation theory with r²SCAN a polar vibration is imaginary, at 80i cm⁻¹, so the crystal has no static permittivity of its own, and that vibration is taken as real and very soft.", "Each charge's spin was chosen at a k-point that splits degenerate levels, and in PBEsol unless another came close there, so a higher one may be the true one. Only the nearest neighbours are listed, so longer bonds may be left out.", "The remaining notes are on the crystal's structure and ground state.", "In a wide-gap oxide of Ti, V, Nb, Ta, Mo or W, the gap in r²SCAN is typically 0 to 15% below the measured edge of absorption, by our tests."], "caution": "Some of these results are doubtful; see the notes after them.", "values": {"stable_charges": null, "transition_levels": null, "formation_energy_with_fermi_level_at_valence_band_top_eV": null, "formation_energy_with_fermi_level_in_mid_gap_eV": null}, "structure": {"cell": {"a": 6.897, "c": 11.448}, "sites": [["Sr", "4a", 0, 0, 0.25], ["Sr", "8h", 0.1791, 0.6791, 0], ["Ti", "4b", 0, 0.5, 0.25], ["O", "4c", 0, 0, 0], ["O", "16l", 0.1453, 0.6453, 0.3474]], "relaxed_in": "r²SCAN", "starting_structure": "a calculated one from the Alexandria database"}, "ground_state": {"method": "r²SCAN", "program": "our DFT code", "energy_above_hull_meV_per_atom": 64, "magnetic_order": "none"}, "notes_on_the_results": {"notes": ["By its imaginary polar vibration the perfect crystal would distort at 0 K, and these numbers are for the undistorted form.", "The band edges are HSE06's, by our DFT code, 4.6 eV apart. Aligned by the mean electrostatic potential, HSE06's valence-band top lies 0.74 eV below r²SCAN's, and its conduction-band bottom 0.41 eV above r²SCAN's, whose gap is 3.44 eV with the supercell's settings. Unless it is said below, a deep level stays put while those edges move, so its depth changes by that edge's shift.", "The defect's levels aren't settled, since at a charge of +2, +1, 0, −1, −2 and −3 the whole cell rearranged. Started from the same rearrangement, the perfect supercell falls by 1.39 eV in PBEsol, so at the search's rough settings the crystal itself isn't stable.", "The study goes on without counting those runs of the defect, so none of the numbers below is settled. Started from the distortion around one of the defect's states, the perfect supercell falls by 0.18 eV in PBEsol, and each state's energy may hold a gain of that kind. As the Fermi level rises through the gap, the defect's charge goes from +2 to −1, then −3, then −4. (+2/−1) lies 0.70 eV above the valence-band top and 3.90 eV below the conduction-band bottom. It takes more than one electron at once (negative U), and there the charge +1 lies 0.02 eV higher and 0 lies 0.15 eV higher. (−1/−3) lies 1.15 eV above the valence-band top and 3.45 eV below the conduction-band bottom. It takes more than one electron at once (negative U), and there the charge −2 lies 0.27 eV higher. (−3/−4) lies 1.20 eV above the valence-band top and 3.39 eV below the conduction-band bottom: its hole traps itself on a pair of O that were 2.99 Å apart. That comes from the closed shell's own orbital, counted from the band edge, which avoids the self-interaction that spreads such a carrier. This level moves with that edge, so HSE06's shift is no part of its depth.", "At a charge of −4, its 4 nearest O (at first 1.80 Å away) move about 0.2 Å outwards. At a charge of −1, with one unpaired electron and 87% of the atoms' spin on two O, one O atom nearby moves 1.0 Å, and then has 1 O at 1.52 Å, while 4 other O atoms move 0.5 to 0.6 Å. At a charge of +2, with two unpaired electrons and 70% of the atoms' spin on four O, its 4 nearest O (at first 1.80 Å away) move about 0.35 Å inwards, and 4 atoms have between them formed 2 O–O bonds of 1.39 Å. At a charge of −3 the defect has the trapped hole. It is shared by two O, which close from 2.99 to 2.60 Å and hold 56% and 32% of its orbital.", "Formation energy, not settled: −1.48 eV with the Fermi level in mid-gap (2.13 eV at the valence-band top and −10.67 eV at the conduction-band bottom), under the conditions of growth that favour the defect most, with a chemical potential, counted from the element at 0 K, of −9.32 eV for Ti, in equilibrium with O₂ gas at 1000 K and 1 bar, solid SrO from the Materials Project and solid Sr₂TiO₄ from the Materials Project. Under the conditions that favour it least, it costs 9.18 eV more. Where the energy is below zero, the defect would form until it had moved the Fermi level. These energies put the crystal 64 meV per atom above its competing phases of other formulas, so it is taken as level with them, which narrows the chemical potentials' range or fixes them.", "At a charge of −1 the defect can capture an electron from the conduction-band bottom, which frees 3.18 eV. Its luminescence isn't settled, since its levels aren't, so these numbers are only for information. The atoms then move, by 9.3 amu^½ Å in mass-weighted distance, and give 0.60 eV to phonons, so the emission peaks at 2.58 eV. Of that relaxation, 0.40 eV is the correction for the cell's size, mostly for the ions' polarisation beyond it. The motion and its forces are only those within the cell. By the forces that set off that motion, the phonons' mean energy is 83 meV, and so the Huang–Rhys factor is 7.2. That makes the band 0.53 eV wide at half its height in the cold, and 0.55 eV at 300 K. The two states' parabolas cross 2.8 eV up, which is the classical barrier to capture without light. Any error in HSE06's gap passes into these energies. This capture is at the level (−1/−2), 1.42 eV above the valence-band top and 3.18 eV below the conduction-band bottom. That isn't among the levels above, since the state at a charge of −2 misses being stable by 0.27 eV where it comes nearest. In that state, its 4 nearest O (at first 1.80 Å away) move by up to 0.2 Å outwards and 0.3 Å inwards, and two O have formed a bond of 1.53 Å.", "At a charge of +2, +1, 0, −1, −2 and −3 at least one starting structure didn't settle, or rearranged the whole cell, and is left out. At a charge of −2 or above, the vacancy's holes can bond the anions around it in many ways. So further starting structures brought those anions together, or moved one towards the empty site. The most promising new structures, if any, were also relaxed in r²SCAN, and count where it finds them clearly lower. A still lower one isn't ruled out.", "These further numbers aren't settled. States at a charge of +2, +1, 0, −1, −2 and −3 aren't counted, since the whole cell rearranged. If they are counted, then by r²SCAN's own states, at +2, +1, 0, −1, −2, −3 and −4, without the trapped one, (+1/0) lies 0.54 eV above the valence-band top, (0/−2) lies 1.01 eV above the valence-band top, (−2/−3) lies 1.56 eV above the valence-band top, (−3/−4) lies 2.12 eV above the valence-band top, the uncounted state at a charge of +2 misses being stable by 0.16 eV and the uncounted state at a charge of −1 misses being stable by 0.16 eV. A rearranged cell's energy may include the 1.39 eV that the perfect supercell gains too."], "on_the_method": {"known_error": "This sort of defect wasn't checked systematically, but donors' levels deeper than 0.1 eV were 0.4 eV from measured ones on average, and anion vacancies' 0.6 eV; formation energies were 0.5 eV off for Schottky and Frenkel pairs, nearly all in halides, and a like calculation of neutral oxygen vacancies was 0.8 eV off."}}, "run_times": {"this_property": ["Our DFT code, r²SCAN single point (18 atoms, 32 k-points): 8 s on 4 vCPUs (AMD EPYC).", "Our DFT code, HSE06 single point with band energies (18 atoms, 3×3×3 k-mesh, bands at 2 k-points): 46 s on 16 vCPUs (AMD EPYC).", "Our DFT code, r²SCAN single point with band energies (18 atoms, 75 k-points, bands at 4 k-points): 12 s on 4 vCPUs (AMD EPYC).", "Our DFT code, r²SCAN DFPT Γ-point phonons, permittivity and Born charges with their ground state (18 atoms, 32 k-points, further k-points of its own for the field's response): 28 s on 16 vCPUs (AMD EPYC).", "pydefect, finite-size charge corrections, 43 runs: 2 to 14 s each on 4 vCPUs, summing to 3.1 min.", "Its runs, timed or not, include those on the perfect crystal, and any on an element, but not those behind its hull of competing phases."]}}